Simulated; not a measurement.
{"formula": "AgZrTeO6", "space_group": "C2/c", "property": "Bader charges", "method": {"name": "r²SCAN, with Bader's analysis of the density", "program": "our DFT code", "known_error": "In our tests on over 100 crystals, our DFT code's and VASP's mean charges of an element differed by 0.01 e in the median, and by about 0.3 e at most, in perchlorates, where our DFT code's match a calculation with all the electrons."}, "notes": ["A Bader charge is not an oxidation state: in a salt it's usually smaller, and in an alloy it also counts how the atoms share the space.", "Our own script averages the atoms' charges, and gives any maximum of the density on a bond between two like atoms of a non-metal or metalloid to those atoms.", "The values leave out spin–orbit coupling.", "The remaining notes are on the crystal's structure and ground state.", "r²SCAN can choose the wrong magnetic order, or give one to a crystal that really has none."], "caution": "The crystal's structure or ground state is in some doubt; see the notes after the results.", "structure": {"cell": {"a": 5.179, "b": 9.849, "c": 9.486, "beta": 91.47}, "sites": [["Ag", "4a", 0, 0, 0], ["Zr", "4e", 0, 0.2993, 0.25], ["Te", "4e", 0, 0.6226, 0.25], ["O", "8f", 0.1525, 0.4736, 0.3567], ["O", "8f", 0.1775, 0.2444, 0.86], ["O", "8f", 0.1983, 0.1405, 0.3674]], "relaxed_in": "r²SCAN", "starting_structure": "a calculated one from the Alexandria database"}, "values": {"mean_charges_e": {"Ag": 1.12, "Zr": 2.68, "Te": 3.43, "O": -1.21}, "mean_basin_volumes_Å3": {"Ag": 17.0, "Zr": 10.6, "Te": 8.5, "O": 14.1}}, "ground_state": {"method": "r²SCAN", "program": "our DFT code", "energy_above_hull_meV_per_atom": 87, "magnetic_order": "antiferromagnetic"}, "notes_on_the_results": {"notes": ["The remaining notes are on the crystal's structure and ground state.", "The crystal's relaxation began in space group P-31c with 18 atoms in the primitive cell, and didn't keep that symmetry.", "Against the structure on which the magnetic orders were first compared, the lowest one's relaxation strains the crystal by up to 5.1% and shifts atoms by up to 0.53 Å.", "Without a U, the gap in r²SCAN of a compound with moments on an open d shell can be several times too narrow."]}, "run_times": {"this_property": ["Our DFT code, r²SCAN single point with Bader charges (36 atoms, 384 k-points, spin-polarised): 2.3 min on 16 vCPUs (AMD EPYC)."]}}